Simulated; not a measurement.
{"formula": "SrLu2Se4", "space_group": "Pnma", "property": "electric field gradients and quadrupole couplings", "method": {"name": "r²SCAN+rVV10", "program": "dft", "known_error": "In our tests on 74 crystals, 83 quadrupole couplings of various elements lay typically 10% from the measured ones, and within 25% four times in five, though small ones can be far off."}, "notes": ["The gradients are for atoms at rest. Vzz is the tensor's principal value of largest size. A coupling is the size of eQVzz/h, for the isotope's tabulated quadrupole moment Q (Stone, IAEA, INDC(NDS)-0833, 2021). A site's number counts its element's sites in the structure's order.", "Spin–orbit coupling is left out, which can move the gradients at and beside Lu. In our tests it moved some heavy elements' by next to nothing, and Bi's in Bi₂Se₃ by over half.", "The remaining notes are on the crystal's structure and ground state.", "The gap in r²SCAN+rVV10 is typically 20 to 30% too narrow, by our tests."], "structure": {"cell": {"a": 12.409, "b": 4.047, "c": 14.651}, "sites": [["Sr", "4c", 0.2394, 0.25, 0.1667], ["Lu", "4c", 0.0601, 0.25, 0.3894], ["Lu", "4c", 0.0832, 0.25, 0.9027], ["Se", "4c", 0.0912, 0.25, 0.5762], ["Se", "4c", 0.2957, 0.25, 0.8331], ["Se", "4c", 0.3724, 0.25, 0.5302], ["Se", "4c", 0.4718, 0.25, 0.2844]], "relaxed_in": "r²SCAN+rVV10", "starting_structure": "a calculated one from the Materials Project"}, "values": {"sites": {"Sr": {"Vzz_1e21_V_per_m2": -0.27, "asymmetry": 0.1, "isotope": "87Sr", "quadrupole_coupling_size_MHz": 1.99, "highest_NQR_line_MHz": 0.332}, "Lu1": {"Vzz_1e21_V_per_m2": -4.61, "asymmetry": 0.63, "Vzz_axis": "at 13° to its shortest bond (to Se)", "isotope": "175Lu", "quadrupole_coupling_size_MHz": 389, "highest_NQR_line_MHz": 79.9}, "Lu2": {"Vzz_1e21_V_per_m2": 1.24, "asymmetry": 0.46, "Vzz_axis": "towards a neighbouring Se", "isotope": "175Lu", "quadrupole_coupling_size_MHz": 104, "highest_NQR_line_MHz": 21.9}, "Se1": {"Vzz_1e21_V_per_m2": -3.17, "asymmetry": 0.66}, "Se2": {"Vzz_1e21_V_per_m2": -2.4, "asymmetry": 0.06}, "Se3": {"Vzz_1e21_V_per_m2": -2.94, "asymmetry": 0.01}, "Se4": {"Vzz_1e21_V_per_m2": -3.8, "asymmetry": 0.34}}}, "ground_state": {"method": "r²SCAN+rVV10", "program": "dft", "energy_above_hull_meV_per_atom": 0, "magnetic_order": "none"}, "run_times": {"this_property": ["r²SCAN+rVV10 single point with electric field gradients (28 atoms, 81 k-points): 38 s on 16 vCPUs (AMD EPYC)."]}}